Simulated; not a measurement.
{"formula": "Ca2TlN", "space_group": "Cmcm", "property": "orbital make-up of the electronic states", "method": {"name": "r²SCAN, with Löwdin's projections of the states", "program": "our DFT code", "known_error": "In our tests on 61 crystals, our DFT code and VASP agreed within 0.05 eV on a centre and 1 point on a share nine times in ten, but another choice of orbitals often changes a share by 10 to 60% of itself, and typically moves a centre by 0.1 eV, or by 0.3 for an early metal's d and 0.7 for a metal's p."}, "notes": ["Our DFT code projects the states on free atoms' orbitals, made orthogonal by Löwdin's method, and our own script averages over energy, so counts and shares are approximate.", "A shell's centre is the mean energy of the middle 80% of its filled states, over all its element's atoms, and its marks are the means around their 10% and 90% points. Its count includes its share of the bonds, so a formally empty shell has one too.", "What a shell has below the lowest energy that is counted, as in the 2s bands of N, O and F, is left out, so its count can be short.", "Energies are from the Fermi level, and states are counted down to −12 eV, or −17 for Tl 6s. A shell may have gaps between its marks, so its centre is a mean and needn't be a level. Weight in a distant band can pull a mark far out, and the centre too.", "Densities of states are of both spins, and are converged to about 5%, except beside narrow peaks and in dips. Those at the Fermi level are averaged over about 0.1 eV, so beside a steep edge they take in its tail.", "The rest of the states lies in shells that aren't named, such as most elements' outer s, or in no orbital, as between the atoms. Most metals' empty p shells aren't projected on, so their neighbours' counts and shares take in part of that weight.", "The empty d shell of Ca is projected on for the shares, and not for the counts.", "The d shell of Ca is wide enough to take in part of the neighbours' states, so its weight at the Fermi level can be too high.", "These states are calculated without spin–orbit coupling, which would split Tl 6p."], "values": {"filled_shells": {"Tl 6s": {"electrons_per_atom": 1.5, "centre_eV": -6.31, "lower_mark_eV": -8.3, "upper_mark_eV": -3.5}, "Tl 6p": {"electrons_per_atom": 2.2, "centre_eV": -1.74, "lower_mark_eV": -6.5, "upper_mark_eV": -0.2}, "N 2p": {"electrons_per_atom": 4.8, "centre_eV": -1.39, "lower_mark_eV": -2.2, "upper_mark_eV": -0.9}}, "states_at_the_fermi_level_per_eV_per_atom": 0.3, "mean_states_per_eV_per_atom_in_ranges_from_the_fermi_level": {"−1.5 to 0 eV": 0.83, "−0.3 to 0 eV": 0.34, "0 to 0.3 eV": 0.2, "0 to 1.5 eV": 0.17}, "shares_at_the_fermi_level_percent": {"Tl 6p": 58, "Ca 3d": 24, "N 2p": 11, "Tl 6s": 2, "the rest": 5}, "states_at_the_fermi_level_per_eV_per_atom_of_its_element": {"Ca 3d": 0.14, "Tl 6s": 0.029, "Tl 6p": 0.7, "N 2p": 0.13}}, "structure": {"cell": {"a": 3.502, "b": 20.268, "c": 4.997}, "sites": [["Ca", "4c", 0, 0.1217, 0.25], ["Ca", "4c", 0, 0.2808, 0.25], ["Tl", "4c", 0, 0.4573, 0.25], ["N", "4c", 0, 0.6995, 0.25]], "relaxed_in": "r²SCAN", "starting_structure": "a calculated one, made by putting other elements into a structure from the Materials Project or the Crystallography Open Database and relaxing it with the learned potential PET-OMat"}, "ground_state": {"method": "r²SCAN", "program": "our DFT code", "energy_above_hull_meV_per_atom": 0, "magnetic_order": "none"}, "notes_on_the_results": {"notes": ["Within 1.5 eV of the Fermi level the density of states, per eV and atom and averaged over about 0.1 eV, is highest (2.08) at −1.15 eV. It stays above half of that from −1.28 to −0.93 eV. Within 1.5 eV of the Fermi level it is lowest (0.12) at +0.90 eV."]}, "run_times": {"this_property": ["Our DFT code, r²SCAN single point with density of states, 2 runs (8 atoms, 700 k-points, 4,693-point k-mesh for the density of states): 35 to 45 s each on 16 vCPUs (Intel Xeon).", "Of these, the runs added for the analysis of the shells (methods run: r²SCAN) used 12 vCPU-minutes.", "Of these, the runs added for the analysis of the Fermi level (methods run: r²SCAN) used 9.3 vCPU-minutes.", "A calculation may also rest on runs that weren't added for it."]}}